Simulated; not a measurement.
{"film": "amorphous InGaZnO₄", "defect": "one added H", "method": "Plane-wave PAW DFT in VASP 6.6.1, with the potentials In_d, Ga_d_GW, Zn, O and H, at 450 eV, in a periodic amorphous cell of about 72 metal atoms, made self-consistent at the one k-point (¼, ¼, ¼). Each run begins with a rough one in PBEsol, which in a charged cell gives a BRMIX warning, as it starts from neutral atoms. Every run is a single point at a structure that r²SCAN relaxed in our DFT code, in a cell that a learned potential had quenched. A defect's structure is a minimum from a search about one site. It needn't be the lowest there, nor its charge the stable one. The cell has one defect for about 100 O, and a uniform background cancels any charge. Its O are matched to the perfect film's by the least movement, which also names any vacant site, and a distance from the defect is from the nearest of that site and its H. r²SCAN and LAK are meta-GGAs, and HSE06 is a screened hybrid. A shift is a core electron's binding energy, as XPS sees it, less its element's mean in the perfect cell. An initial-state shift has no hole, and is that of the depth of r²SCAN's 1s level, for the metals too. A shift with the hole comes from the cost in total energy of taking an electron from one atom's O 1s, In 3d, Ga 2p or Zn 2p shell and out of the cell, while the valence electrons relax, without spin, and the atoms and the other core electrons are held. That cost less the 1s level's depth is set against its mean over eight O, or two atoms of that metal, drawn at random from the perfect cell, and the difference is added to the initial-state shift. A defect's cell is aligned with the perfect one on the levels of the half of the atoms that lie furthest from the defect. The atoms described are any hydroxyl's O, the nearest metal to any H on metal and, where electrons are trapped, the nearby metal or pair of metals whose spheres gain most s electrons in r²SCAN. Beside an H, those must also match the metals that hold the electrons in our DFT code. If that leaves no O or no metal, the most changed one is added, which is that within 4 Å whose 1s level the defect moves most, up or down. In, Ga and Zn count as bonded to O within 2.65, 2.35 and 2.5 Å, and to H within 2.45, 2.2 and 2.25, and H to O within 1.3.", "film's_making": "The film is modelled by 8 cubic, periodic and stoichiometric cells of 168 atoms, with no surface and no hydrogen of their own. A learned potential cooled each from a melt, at 10 K/ps from 1,900 to 700 K, at no pressure. r²SCAN relaxed the cells to zero pressure, though a cube keeps a shear stress of about 1 GPa, and aged them: it put a vacancy (neutral, and +2) or a proton at each O, or a hydride beside each metal atom, relaxed, undid that and relaxed again, and kept any form that was over 0.04 eV lower with no O–O or metal–metal bond. A wider search can still find lower ones. A sputtered or ALD film isn't made so, and its structure may differ.", "known_errors": "An initial-state shift can have the wrong sign beside a defect: in our first 450 or so defects, r²SCAN's hole added 0.4 to 1.0 eV at a hydroxyl, and took 0.3 to 1.0 eV from a metal with trapped electrons, 0.2 ± 0.1 from a hydride's metal and 0.1 ± 0.2 from an O beside a vacancy. Beside a charged defect that was alone, with no free carriers, the shifts would be roughly 0.2 eV higher for each positive charge and lower for each negative one, which can be 100% of them, and that isn't added. The few drawn atoms leave the zero of the shifts with a hole unsure by about 0.04 eV, or 8% of a shift of 0.5 eV. In five defects' cells, a cutoff of 600 eV or four k-points moved r²SCAN's shifts by at most 0.01 eV, or 2% of their mean size. Between gases, such shifts were within about 5% of those of PySCF with all electrons, though each metal had only two or three gases. No larger cell was tried, and no second code has repeated a film.", "lab_check": "Against hydroxyls' measured O 1s shifts in eight crystalline hydroxides and oxyhydroxides, r²SCAN's were 14% (0.16 eV) off on average, mostly too small, which passes our bar of 25%. LAK's and HSE06's were 12% off. In amorphous InGaZnO₄, ZnGa₂O₄ and ZnAl₂O₄, seven separations of O 1s from a metal's line, less the same in that metal's own oxide, were 92% (0.23 eV) off in r²SCAN, which misses that bar, though the sources themselves scatter by 0.1 to 0.3 eV. The shifts of metal–metal bonds in GaSe and InSe had the right sign and were 33% too small, but are too few for a test. No shift at a vacancy or a hydride was checked.", "series": "XPS shifts: added H atoms in amorphous InGaZnO₄", "cell": {"name": "cell 5, site 159", "atoms_with_no_defect": "In24 Ga24 Zn24 O96", "side_Å": 12.84, "film's_density_g/cm³": 5.84}, "charge": "+1", "hydrogen_is": "a hydroxyl", "atoms_within_4_Å_of_the_defect_or_described_below,_by_their_numbers_in_this_cell,_xyz_in_Å": "H 168: 0.00 0.00 0.00; O 78: -0.79 0.01 -0.62; O 101: 1.61 0.04 0.69; Ga 35: -2.25 -1.00 -0.05; Zn 64: 0.01 -0.70 -2.41; Zn 68: 1.93 1.58 -0.48; Zn 57: -1.64 1.92 -0.65; O 160: 1.79 0.07 -1.98; O 81: 0.33 2.67 -0.78; Ga 38: 1.72 -0.06 2.50; In 0: 2.66 -1.40 -0.69; O 157: -1.60 -2.65 0.51; O 128: -2.76 -0.26 1.53; O 116: 1.37 -2.98 0.01; O 113: -0.46 -2.60 -2.22; Ga 40: -0.31 -3.45 -0.59; O 73: -1.90 2.81 0.98; O 159: 0.24 -0.69 3.45; Zn 48: -1.67 -0.57 3.14; In 15: 0.05 3.43 1.26; O 100: 0.51 2.28 2.93; O 149: -3.34 -1.36 -1.47; O 82: -1.14 -0.06 -3.81; O 115: -3.26 1.58 -1.68", "atoms": [{"line": "O 1s of atom 78", "is": "a hydroxyl's O", "neighbours_(and_how_many_O_each_metal_has)": "Ga at 1.87 Å (4 O), Zn at 2.09 Å (4 O), Zn at 2.09 Å (4 O); H at 1.000 Å", "from_the_defect_Å": 1.0, "in_the_perfect_film": "Ga at 1.79 Å (4 O), Zn at 1.91 Å (4 O), Zn at 1.93 Å (4 O)", "moved_from_there_Å": 0.15, "initial-state_shift_in_r²SCAN_eV": 1.45, "of_which_the_change_from_the_perfect_film_eV": 1.95, "shift_with_the_hole_eV": {"r²SCAN": 2.1, "LAK": 2.2, "HSE06": 2.14}}, {"line": "Ga 2p of atom 35", "is": "the most changed metal within 4 Å", "neighbours": "O at 1.82, 1.82, 1.86 and 1.87 Å; nearest metal Zn at 3.05 Å", "from_the_defect_Å": 2.47, "in_the_perfect_film": "O at 1.79, 1.84, 1.86 and 1.88 Å; nearest metal Zn at 2.88 Å", "moved_from_there_Å": 0.09, "initial-state_shift_in_r²SCAN_eV": 0.3, "of_which_the_change_from_the_perfect_film_eV": 0.59, "shift_with_the_hole_eV": {"r²SCAN": 0.37, "LAK": 0.35, "HSE06": 0.38}}], "other_atoms_within_4_Å": {"columns": "the atom (and its neighbours), its distance from the defect in Å, its initial-state shift in r²SCAN, and the change in that from the perfect film, in eV", "rows": ["O 101 (InGaZn) 1.76 0.28 0.55", "Zn 64 (4 O) 2.51 0.38 0.56", "Zn 68 (4 O) 2.54 0.30 0.38", "Zn 57 (4 O) 2.61 0.44 0.42", "O 160 (In2Zn2) 2.66 0.42 0.20", "O 81 (InZn3) 2.80 0.32 0.21", "Ga 38 (4 O) 3.04 0.22 0.12", "In 0 (6 O) 3.08 0.33 0.28", "O 157 (Ga3) 3.14 0.60 0.14", "O 128 (InGaZn) 3.17 0.10 0.18", "O 116 (In2Ga) 3.28 0.28 0.03", "O 113 (GaZn3) 3.45 0.20 0.14", "Ga 40 (4 O) 3.51 0.21 0.08", "O 73 (InZn2) 3.53 -0.69 -0.03", "O 159 (Ga2Zn) 3.53 0.45 -0.02", "Zn 48 (4 O) 3.60 0.08 0.03", "In 15 (5 O) 3.66 -0.36 0.06", "O 100 (InGaZn) 3.75 -0.54 0.07", "O 149 (InGaZn2) 3.90 0.19 0.24", "O 82 (InGaZn) 3.98 0.14 0.13", "O 115 (In2Zn2) 4.00 0.34 0.19"]}, "initial-state_shifts_in_r²SCAN_of_the_cell's_95_O_other_than_a_hydroxyl's": {"mean_change_from_the_perfect_film_of_the_13_within_4_Å_eV": 0.16, "greatest_eV": {"here": 0.67, "at_the_same_sites_in_the_perfect_film": 0.68}, "number_over_+0.8_eV": {"here": 0, "at_the_same_sites_in_the_perfect_film": 0}}, "rough_addition_to_the_shifts_beside_the_defect_if_it_were_alone,_with_no_background_or_free_carriers,_as_a_point_charge_in_the_film's_calculated_static_permittivity_eV": 0.2, "mean_seconds_for_one_hole_on_16_vCPUs,_with_the_last_two_starting_from_r²SCAN's_orbitals": {"the start in PBEsol": 306, "r²SCAN": 492, "LAK": 518, "HSE06": 3212}, "run_times": ["r²SCAN ground state, with core levels and field gradients, in VASP, 2 runs (168 to 169 atoms): 499 to 502 s each on 16 vCPUs (AMD EPYC, Intel Xeon).", "single points with a core hole in r²SCAN, then LAK, then HSE06, in VASP, 2 runs (169 atoms): 3,498 to 5,561 s each on 16 vCPUs (AMD EPYC).", "LAK ground state, with core levels and field gradients, in VASP (169 atoms): 971 s on 16 vCPUs (Intel Xeon).", "HSE06 ground state, with core levels and field gradients, in VASP (169 atoms): 2,975 s on 16 vCPUs (Intel Xeon)."]}